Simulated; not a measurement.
{"formula": "K4BeBi2", "space_group": "R-3m", "property": "Bader charges", "method": {"name": "r²SCAN+rVV10, with Bader's analysis of the density", "program": "our DFT code", "known_error": "In our tests on over 100 crystals, our DFT code's and VASP's mean charges of an element differed by 0.01 e in the median, and by about 0.3 e at most, in perchlorates, where our DFT code's match a calculation with all the electrons."}, "notes": ["A Bader charge is not an oxidation state: in a salt it's usually smaller, and in an alloy it also counts how the atoms share the space.", "Our own script averages the atoms' charges, and gives any maximum of the density on a bond between two like atoms of a non-metal or metalloid to those atoms.", "The values leave out spin–orbit coupling.", "The remaining notes are on the crystal's structure and ground state.", "The ground state's two gaps alone don't show whether spin–orbit coupling has inverted the bands.", "Without spin–orbit coupling, the gap in r²SCAN+rVV10 of a compound of Pb, Bi or Po can be far wider than the real one, as it is in PbTe and Bi₂Te₃.", "With spin–orbit coupling a gap in r²SCAN+rVV10 is usually too narrow, unless the bands are inverted, so it needn't be nearer the real one than the gap without."], "structure": {"cell": {"a": 5.975, "c": 28.169}, "sites": [["K", "6c", 0, 0, 0.2087], ["K", "6c", 0, 0, 0.3718], ["Be", "3a", 0, 0, 0], ["Bi", "6c", 0, 0, 0.0829]], "relaxed_in": "r²SCAN+rVV10", "starting_structure": "a guess, made by putting other elements into another crystal's structure, and relaxing or resizing it with learned potentials"}, "values": {"mean_charges_e": {"K": 0.75, "Be": 1.25, "Bi": -2.12}, "mean_basin_volumes_Å3": {"K": 27.1, "Be": 8.4, "Bi": 81.2}}, "ground_state": {"method": "r²SCAN+rVV10", "program": "our DFT code", "energy_above_hull_meV_per_atom": 42, "magnetic_order": "none"}, "notes_on_the_results": {"notes": ["The basins leave out 4% of the cell, where the density is under 0.001 electrons per bohr³.", "The remaining notes are on the crystal's structure and ground state.", "Another structure of this formula, one built by analogy with a form of K₄ZnBi₂, in space group C222_1, lies 5 meV per atom below the crystal."]}, "run_times": {"this_property": ["Our DFT code, r²SCAN+rVV10 single point with Bader charges (7 atoms, 196 k-points): 12 s on 4 vCPUs (AMD EPYC)."]}}